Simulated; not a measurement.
{"formula": "C18H16N2S3", "space_group": "C2/c", "property": "spin–orbit splittings at the band edges", "method": {"name": "r²SCAN with spin–orbit coupling", "program": "dft", "known_error": "In our tests on 11 semiconductors with no atom heavier than tellurium, r²SCAN's split-off energies were typically 5% under the measured ones (in Carrier and Wei, arXiv:cond-mat/0403409), while its gaps are usually too narrow, and its spin splittings have had only one test against measurement (Sakano et al., arXiv:1205.3005)."}, "notes": ["The bands, and so the gap, were made self-consistent with spin–orbit coupling, with no atom moved.", "The crystal has an inversion, which with time reversal keeps every level twofold, so no band's spins are split.", "Coordinates of k are in the reciprocal axes of the conventional cell.", "The remaining notes are on the crystal's structure and ground state.", "In a crystal of molecules, the gap in r²SCAN+rVV10 was typically 35 to 45% narrower than by G₀W₀ in our tests."], "values": {"r²SCAN_gap_without_the_coupling_eV": 3.48, "r²SCAN_gap_with_the_coupling_eV": 3.47, "valence_top_at": "near k = (0.03, 0.47, 0)", "conduction_bottom_at": "near k = (0.03, 0.47, 0)", "valence_spin_splitting_meV": 0, "valence_spin_splitting_coefficient_α_eV_Å": 0, "conduction_spin_splitting_meV": 0, "conduction_spin_splitting_coefficient_α_eV_Å": 0}, "structure": {"cell": {"a": 30.809, "b": 4.893, "c": 11.081, "beta": 110.59}, "sites": [["C", "8f", 0.0475, 0.015, 0.319], ["C", "8f", 0.0472, 0.1132, 0.9436], ["C", "8f", 0.0861, 0.3097, 0.9993], ["C", "8f", 0.1398, 0.3533, 0.6356], ["C", "8f", 0.1464, 0.4265, 0.5199], ["C", "8f", 0.1672, 0.1573, 0.7188], ["C", "8f", 0.1811, 0.298, 0.4871], ["C", "8f", 0.2012, 0.0301, 0.6835], ["C", "8f", 0.208, 0.099, 0.5686], ["H", "8f", 0.0147, 0.2229, 0.928], ["H", "8f", 0.0465, 0.1421, 0.7481], ["H", "8f", 0.0492, 0.0468, 0.5144], ["H", "8f", 0.0791, 0.1325, 0.3362], ["H", "8f", 0.1615, 0.1053, 0.807], ["H", "8f", 0.1859, 0.3527, 0.3977], ["H", "8f", 0.223, 0.1253, 0.2455], ["H", "8f", 0.2345, -0.0063, 0.543], ["N", "8f", 0.1157, 0.3808, 0.946], ["S", "4e", 0, 0.252, 0.25], ["S", "8f", 0.0933, 0.4654, 0.1477]], "relaxed_in": "r²SCAN+rVV10", "starting_structure": "a measured one from the Crystallography Open Database"}, "ground_state": {"method": "r²SCAN+rVV10", "program": "dft", "energy_above_hull_meV_per_atom": 165, "magnetic_order": "none"}, "notes_on_the_results": {"notes": ["Without the coupling, neither edge is a threefold level that lies clear of the other bands, so no split-off energy is given."]}, "run_times": {"this_property": ["r²SCAN single point, 2 runs (78 atoms): 11 s (15 k-points) and 19 s (48 k-points) on 16 vCPUs (Intel Xeon).", "r²SCAN single point with band energies, 2 runs (78 atoms, 15 k-points): 25 s (bands at 9 k-points) and 39 s (bands at 42 k-points) on 16 vCPUs (Intel Xeon).", "r²SCAN+SOC single point with band energies (78 atoms, 15 k-points, with a search for the band edges over many further k-points): 66 s on 16 vCPUs (Intel Xeon).", "Together these used 43 vCPU-minutes."]}}